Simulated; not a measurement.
{"formula": "BaCa2Si6", "space_group": "Immm", "property": "optical response and colour of a metal", "method": {"name": "r²SCAN", "program": "dft", "known_error": "In our tests on 21 metals, its reflectance near 633 nm missed the measured one by 4 percentage points in the median, but by 19 to 28 in copper, TiN and AuAl₂, and in an earlier test by 38 in VN."}, "notes": ["The spectrum is that of independent particles, without local fields or spin–orbit coupling. The free electrons' damping isn't calculated, but taken as 0.1 eV. The transitions between bands are smeared by 0.1 eV, and their lifetimes, which would smooth peaks and dips, are left out.", "A reflectance is a flat surface's at normal incidence, and the colour is that of its mirror reflection in daylight. They and ε are means over polarisations. The film is free-standing and has that mean ε, and the sunlight is AM1.5G. The sphere is far smaller than the wavelength, and a value for a range is a mean over photon energy. The dip is the lowest clear local minimum from 390 to 750 nm, and its place is only rough.", "The lowest plasmon is taken as the first energy at which ε₁ rises through zero with an ε₂ under 2, or under 5 if that zero is sharp. The strongest peak of energy loss can lie far higher. Over 8 eV ε₁ often grazes zero, so the plasmon can be many eV wide, and another zero could have counted. Its energy hasn't been tested against measurement."], "structure": {"cell": {"a": 4.205, "b": 9.28, "c": 10.816}, "sites": [["Ba", "2a", 0, 0, 0], ["Ca", "4j", 0.5, 0, 0.3413], ["Si", "4h", 0, 0.1353, 0.5], ["Si", "8l", 0, 0.2559, 0.3138]], "relaxed_in": "r²SCAN", "starting_structure": "a calculated one from the Alexandria database"}, "values": {"unscreened_plasma_energy_of_free_electrons_eV": 2.44, "least_unscreened_plasma_energy_over_polarisations_eV": 2.09, "polarisation_of_plasmon_and_onset": "along a", "lowest_plasmon_eV": 13.06, "interband_onset_eV": null, "reflectance_percent": {"450 nm": 39, "550 nm": 41, "633 nm": 42, "650 nm": 42}, "permittivity_at_633_nm": {"ε1": 3.7, "ε2": 14}, "dip_in_reflectance": {"wavelength_nm": 460, "reflectance_percent": 39}, "interband_ε2": {"0.5 eV": 37, "0.75 eV": 21, "1 eV": 18, "1.25 eV": 17, "1.5 eV": 19, "2 eV": 14, "3 eV": 14, "5 eV": 8.2}, "colour_CIELAB": {"L*": 70, "a*": -1, "b*": 2, "C*": 2}, "sunlight_absorbed_by_an_opaque_piece_percent": 53, "daylight_through_a_10_nm_film_percent": 34, "width_of_hyperbolic_range_eV": 0.0, "absorption_of_a_small_sphere_in_water_um2_per_um3": {"400 to 700 nm": 13, "700 to 1350 nm": 6.9}, "mean_interband_ε2_from_800_to_2500_nm": 21}, "ground_state": {"method": "r²SCAN", "program": "dft", "energy_above_hull_meV_per_atom": 109, "magnetic_order": "none"}, "notes_on_the_results": {"notes": ["The free electrons' plasma energy is 2.44 eV (2.9 along a, 2.1 along b and 2.3 along c). The plasmon is given for light polarised along a, where the crystal conducts best. That polarisation's ε₁ first rises through zero at 1.76 eV, but with an ε₂ of 6.8 that is too damped to count as a plasmon. The lowest zero that is sharp, or has little loss, is the plasmon at 13.06 eV.", "Up to 8 eV, the mean ε₂ of the transitions between bands has a local peak of 17 at 3.2 eV. For light polarised along a, the ε₂ of the transitions between bands is already over 1 at 0.3 eV, the lowest energy that is looked at, so no onset is given. A clear window, in which it stays under 1 just above the plasmon, is looked for only where the plasmon lies under 5 eV.", "At 633 nm, by axis, ε is 3.2 + 6.1i along a, 8.3 + 13i along b and −0.33 + 23i along c. Depending on the polarisation, it reflects 27% along a, 41% along b and 56% along c, a contrast of 29 points.", "The absorption of a small sphere of it in water has no strong, clear peak between 0.5 and 5 eV, but rises to 64 μm² per μm³ by 5 eV. The sphere's plasmon needs ε₁ near −3.5 and a small ε₂.", "From 0.37 eV to 1.76 eV, ε₁ is negative for one polarisation and positive for another, and that is the widest of several such stretches. But to count as hyperbolic it has to be larger in size than ε₂ in both, and no such range is 0.05 eV wide. Within that stretch it comes nearest at 1.08 eV, where ε is −13 + 20i along a, 11 + 11i along b and 20 + 19i along c."]}, "run_times": {"this_property": ["r²SCAN single point with independent-particle optics (9 atoms, 320 k-points, 80-point k-mesh for the optics, 103 bands, k·p interpolation between the k-points): 69 s on 4 vCPUs (Intel Xeon)."]}}